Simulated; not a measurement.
{"formula": "Lu3BiO3", "space_group": "C2/m", "property": "electric field gradients and quadrupole couplings", "method": {"name": "r²SCAN", "program": "dft", "known_error": "In our tests on 74 crystals, 83 quadrupole couplings of various elements lay typically 10% from the measured ones, and within 25% four times in five, though small ones can be far off."}, "notes": ["The gradients are for atoms at rest. Vzz is the tensor's principal value of largest size. A coupling is the size of eQVzz/h, for the isotope's tabulated quadrupole moment Q (Stone, IAEA, INDC(NDS)-0833, 2021, and for Bi arXiv:2503.19488). A site's number counts its element's sites in the structure's order. The gradients are calculated with harder PAW data than usual, which can change the gradients at elements other than Bi by about a tenth.", "Spin–orbit coupling is left out, which can move the gradients at and beside Lu and Bi. In our tests it moved some heavy elements' by next to nothing, and Bi's in Bi₂Se₃ by over half.", "The remaining notes are on the crystal's structure and ground state.", "The ground state's two gaps alone don't show whether spin–orbit coupling has inverted the bands."], "caution": "The crystal's structure or ground state is in some doubt; see the notes after the results.", "structure": {"cell": {"a": 12.823, "b": 3.799, "c": 11.508, "beta": 118.26}, "sites": [["Lu", "4i", 0.1221, 0, 0.4412], ["Lu", "4i", 0.129, 0, 0.9038], ["Lu", "4i", 0.3454, 0, 0.7956], ["Bi", "4i", 0.3824, 0, 0.3198], ["O", "4i", 0.0618, 0, 0.1873], ["O", "4i", 0.3109, 0, 0.5927], ["O", "4i", 0.3372, 0, 0.9855]], "relaxed_in": "r²SCAN", "starting_structure": "a guess, made by putting other elements into another crystal's structure, and relaxing or resizing it with learned potentials"}, "values": {"sites": {"Lu1": {"Vzz_1e21_V_per_m2": 24.3, "asymmetry": 0.62, "isotope": "175Lu", "quadrupole_coupling_size_MHz": 2047, "highest_NQR_line_MHz": 421}, "Lu2": {"Vzz_1e21_V_per_m2": 25.5, "asymmetry": 0.09, "isotope": "175Lu", "quadrupole_coupling_size_MHz": 2151, "highest_NQR_line_MHz": 461}, "Lu3": {"Vzz_1e21_V_per_m2": 32.5, "asymmetry": 0.51, "isotope": "175Lu", "quadrupole_coupling_size_MHz": 2742, "highest_NQR_line_MHz": 571}, "Bi": {"Vzz_1e21_V_per_m2": 9.04, "asymmetry": 0.41, "Vzz_axis": "at 55° to its shortest bond (to Lu)", "isotope": "209Bi", "quadrupole_coupling_size_MHz": 92.3, "highest_NQR_line_MHz": 15.2}, "O1": {"Vzz_1e21_V_per_m2": 1.99, "asymmetry": 0.52, "isotope": "17O", "quadrupole_coupling_size_MHz": 1.23, "highest_NQR_line_MHz": 0.354}, "O2": {"Vzz_1e21_V_per_m2": -1.0, "asymmetry": 0.58, "isotope": "17O", "quadrupole_coupling_size_MHz": 0.616, "highest_NQR_line_MHz": 0.175}, "O3": {"Vzz_1e21_V_per_m2": 1.02, "asymmetry": 0.8, "isotope": "17O", "quadrupole_coupling_size_MHz": 0.629, "highest_NQR_line_MHz": 0.172}}}, "ground_state": {"method": "r²SCAN", "program": "dft", "energy_above_hull_meV_per_atom": 45, "magnetic_order": "none"}, "notes_on_the_results": {"notes": ["By Löwdin's projections, Bi's p orbital along the axis of Vzz holds 1.32 electrons, and the two across it 1.33 each on average. These counts move charge from anions to cations, so they compare only between sites with like neighbours, and to about 0.03 electron. In our tests an imbalance of under 0.2 electron followed the gradient poorly.", "The remaining notes are on the crystal's structure and ground state.", "In r²SCAN, a gap as narrow as this crystal's is often half the real one, or less."]}, "run_times": {"this_property": ["r²SCAN single point with electric field gradients (14 atoms, 160 k-points, 800 eV cutoff): 62 s on 4 vCPUs (AMD EPYC).", "r²SCAN single point (14 atoms, 160 k-points): 51 s on 4 vCPUs (AMD EPYC).", "Together these used 7.5 vCPU-minutes."]}}